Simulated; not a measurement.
{"formula": "Mn2Ni3Si", "space_group": "P6_3/mmc", "property": "plasma frequency and Fermi velocity", "method": {"name": "r²SCAN", "program": "The DFT code and BoltzTraP2 26.3.1", "known_error": "In our tests on 28 metals, its plasma frequencies missed the measured ones by 13% in the median and were mostly too high, most of all in the magnets Fe and FeSn, at 1.7 and 2.6 times the measured."}, "notes": ["BoltzTraP2 interpolated the bands from 1820 irreducible k-points. The sums over the Fermi surface are at 300 K, without spin–orbit coupling. The plasma frequency is Drude's, unscreened. All electrons are taken to have one mean free path λ, which isn't calculated. Correlations that make electrons heavier are left out.", "These are the figures of the magnetic order that is given, and can change much with that order.", "The remaining notes are on the crystal's structure and ground state.", "r²SCAN can give a metal moments that are too large, or that the real one lacks, and can choose the wrong order.", "r²SCAN's large moments on Mn made several metals' volumes over 5% too large in our tests."], "structure": {"cell": {"a": 4.761, "c": 7.286}, "sites": [["Mn", "4f", "1/3", "2/3", 0.0655], ["Ni", "6h", 0.8298, 0.6596, 0.25], ["Si", "2a", 0, 0, 0]], "relaxed_in": "r²SCAN", "starting_structure": "a calculated one from the Alexandria database"}, "values": {"plasma_frequency_eV": 2.53, "rms_fermi_velocity_1e5_m_per_s": 2.33, "resistivity_times_mean_free_path_1e-16_ohm_m2": 20.0, "lowest_plasma_frequency_eV": 2.5, "highest_plasma_frequency_eV": 2.6, "resistivity_times_mean_free_path_along_best_axis_1e-16_ohm_m2": 19.8, "resistivity_times_mean_free_path_along_worst_axis_1e-16_ohm_m2": 20.0}, "ground_state": {"method": "r²SCAN", "program": "dft", "energy_above_hull_meV_per_atom": 3, "magnetic_order": "antiferromagnetic"}, "notes_on_the_results": {"notes": ["The plasma frequency is 2.50 eV in the ab plane and 2.60 along c, with a root mean square of 2.53. On their own k-mesh, these sums have 0.54 states per eV and atom at the Fermi level.", "The resistivity times λ is 20.0 × 10⁻¹⁶ Ω m² in the ab plane and 19.8 along c, with a harmonic mean of 20.0."]}, "run_times": {"this_property": ["r²SCAN single point with band energies, 13 runs (12 atoms, 847 k-points, spin-polarised): from 19 s (bands at 56 k-points) to 66 s (bands at 455 k-points) on 16 vCPUs (AMD EPYC), summing to 11 min.", "BoltzTraP2, band interpolation and Boltzmann transport, 5 runs (12 atoms, 16 bands): from 5 s (120 irreducible k-points) to 35 s (1,820 irreducible k-points) on 4 vCPUs (AMD EPYC), summing to 65 s.", "Together these used 3.0 vCPU-hours."]}}